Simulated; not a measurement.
{"formula": "NaNpWO4(SO4)", "space_group": "C2", "property": "magnetic ground state among collinear orders", "method": {"name": "r²SCAN", "program": "dft", "known_error": "On compounds of Ce, Yb and the actinides in our tests, it told rightly whether a magnet has a net moment or is an antiferromagnet in 29 of 41, and gave moments to 30 of 43 that have no magnetic order."}, "notes": ["The moments are spins alone, and a site's is that within a sphere whose radius is about 0.4 of its atom's shortest bond.", "The values with spin–orbit coupling rest on a further run, with no atom moved and the spins started along c. All the others leave it out. A small change in an actinide's spin doesn't show that the coupling matters little.", "A partly filled 5f shell has several states in r²SCAN, and a calculation can end in one that is up to 0.1 eV per atom above the lowest, with another gap and another ranking of the magnetic orders. An order of the 5f electrons can distort a crystal far more here than it really does: in our tests it strained a cubic one by 3.5%.", "The moments on neptunium are the spins alone, without the orbital moment, which opposes the spin and is usually as large or larger. The real moments on neptunium, and their order, may be quite different, or they may vanish.", "r²SCAN puts the filled 5f levels of neptunium too high and the empty ones too low, so the real gap may be much wider than r²SCAN's, as it was by 1.5 to 2 eV in our tests of three dioxides.", "With spin–orbit coupling a gap in r²SCAN is usually too narrow, so it needn't be nearer the real one than the gap without."], "caution": "Some of these results are doubtful; see the notes after them.", "structure": {"cell": {"a": 7.252, "b": 11.769, "c": 5.078, "beta": 134.12}, "sites": [["Na", "2a", 0, 0, 0], ["Np", "2b", 0, 0.2555, 0.5], ["W", "2a", 0, 0.5097, 0], ["S", "2b", 0, 0.7627, 0.5], ["O", "4c", 0.1257, 0.4252, 0.8649], ["O", "4c", 0.1303, 0.8332, 0.4268], ["O", "4c", 0.1978, 0.6918, 0.83], ["O", "4c", 0.2412, 0.0922, 0.6118]], "relaxed_in": "r²SCAN", "starting_structure": "a calculated one from the Open Quantum Materials Database"}, "values": {"magnetic_order": "antiferromagnetic", "kind_of_order_is_decided_in_this_method": false, "net_moment_μB_per_formula_unit": 0.0, "site_moments_μB": {"Np": [3.46, -3.46]}, "with_spin_orbit": {"sizes_of_spin_moments_μB": {"Np": 3.32}}, "without_it_on_the_same_k_points": {"sizes_of_spin_moments_μB": {"Np": 3.46}}, "list_of_orders_from_another_structure_or_filling": [{"order": "the ground state's order (spins opposed in all of the Np–Np pairs at 5.15 Å and half at 6.91 Å)", "energy_meV_per_magnetic_atom": -159}, {"order": "spins opposed in half of the Np–Np pairs at 5.15 Å and half at 6.91 Å", "energy_meV_per_magnetic_atom": -159}, {"order": "spins opposed in none of the Np–Np pairs at 5.15 Å and all at 6.91 Å", "energy_meV_per_magnetic_atom": -0.2}, {"order": "parallel spins", "energy_meV_per_magnetic_atom": 0}]}, "ground_state": {"method": "r²SCAN", "program": "dft", "energy_above_hull_meV_per_atom": 30}, "notes_on_the_results": {"notes": ["By their coarse meshes of k-points, the list's energies can be several meV off.", "The crystal's relaxation began in space group I-4 with 12 atoms in the primitive cell, and didn't keep that symmetry.", "The magnetic order is undecided, since the lowest states are too close to rank with confidence. One of them has a net moment of 4.0 μB per formula unit, and the values are for another. Spins are opposed in all of the Np–Np pairs at 5.08 Å and in all at 5.21 Å. The spins form alternating (001) layers, 3.6 Å apart.", "This is the lowest state found from four collinear starts. The list's distances and energies, per Np, are from rougher runs with fewer k-points, on the structure to which parallel spins first relaxed. With the two compared states relaxed and with the full k-points, this state lies 0.2 meV per Np below parallel spins. The gap depends on the order: in r²SCAN and on the same k-points, another state, with a net moment of 4.0 μB per formula unit, has a gap that is 0.17 eV narrower.", "Parallel spins gain 173 meV per Np by a distortion that changes the crystal's symmetry, to which an opposed order led, and the comparison allows for that. Much of that gain may come from another filling of the f orbitals, and not from the atoms' moves.", "The list is from before parallel spins gained 173 meV per Np, so its differences hold much of that gain, and aren't couplings of the spins."]}}